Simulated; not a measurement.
{"fragment": "CH2C(CH2)NC(CH3)NC(CH2)CH2", "formula": "C8H11N2", "face": "δ-Ni₂Si(100)", "about": "Part of a network of reactions for the thermal atomic layer deposition of Ni2Si on itself. The slab was cut from the crystal at rev-vdW-DF2's lattice (a = 5.016, b = 3.715, c = 7.040 Å), and is 6.9 Å thick, with its lowest 44% of atoms held and Ni outermost. In rev-vdW-DF2 it had the lowest surface energy, by only 1 to 3%, of 57 endings of 9 low-index faces that aren't polar, each in its smallest cell, at chemical potentials midway between those of the film's equilibria with its two neighbouring solids. In rev-vdW-DF2's tests of this slab with Cl, CO and an adatom, a finer k-mesh than the energies' moved an energy of adsorption by up to 0.007 eV (0.5%), a wider cell (where the site was the same) by 0.009 eV (0.7%), and more held layers by 0.07 eV (5.0%), where the percentages are of those energies' mean size. The film is taken to be this form of the crystal, though it may grow in another, or be amorphous.", "method": "Plane-wave PAW DFT. rev-vdW-DF2 made the structures and vibrations, from starts that learned potentials proposed, and r²SCAN+rVV10, optB88-vdW and RPBE are single points on those structures. optB88-vdW is close kin to rev-vdW-DF2, so their agreement shows little, and RPBE has no dispersion, so it binds large fragments too weakly. A star marks what is adsorbed. Each fragment is alone in its cell on a clean face, where a film that grows is crowded and rough. Energies are electronic, with no zero-point energy unless they say so. The slab is Ni72Si36, with its lowest 48 atoms held, in a cell of 1.57 nm² by 25 Å, with a dipole correction. Its k-mesh is 2×2 shifted for structures and 2×2 shifted for energies, which are extrapolated from a Gaussian smearing of 0.2 eV. Each energy had a search for lower electronic states. rev-vdW-DF2's also tested for a magnet, and the other methods have spin only where it found one. Free molecules and solids were relaxed in rev-vdW-DF2 too, in cells and meshes of their own, and each method has one cutoff for them and the slab. Atoms count as bonded within 1.22 times the sum of their covalent radii plus 0.1 Å, and hollows of different stacking aren't told apart. Wavenumbers are with the slab held still, so by the reduced mass the stretch of a bond to one of its atoms is too low, by up to about half where that atom is much the lighter.", "search": "The learned potential PET-MAD relaxed 112 starts, which were made by docking it at random sites. It then tried 96 changes to the lowest. Another learned potential relaxed 144 more starts. DFT relaxed 2 of the proposed structures.", "known_errors": ["Against 9 binding energies of H, O and small molecules on Ru, Rh and Ir, derived from measurements, the mean absolute error was 0.33 eV (29% of the mean size) in rev-vdW-DF2, 0.49 (43%) in r²SCAN+rVV10, 0.33 (29%) in optB88-vdW and 0.29 (25%) in RPBE. In rev-vdW-DF2, all of them were too strong. RPBE's error is mostly that of NH₃ and two alkanes, which it binds too weakly or not at all. In rev-vdW-DF2, 7 differences between them of over 0.2 eV (0.61 on average) were 25% off, and 100% had the right sign. So rev-vdW-DF2 missed our pass mark (0.2 eV and 25%, with differences under 50% off and 85% right in sign). Trends between faces are barely tested. No measured case had a halogen, a precursor or a large ligand, or was on Mo or a compound.", "A random 75 early fragments were searched again, about three times as hard and from another seed. In rev-vdW-DF2 that found a state over 0.1 eV lower (3% of a mean formation energy) in 6 of them, by at most 0.8 eV. The larger ones among them had had about 50 to 65 starts on PET-MAD, where later ones have 112."], "first_starts_that_became_something_else_on_PET-MAD": {"cyclo[C(NC(CH3)(NC(CH2)2))CH2CH2]*": 5, "cyclo[C(CH2)CH2CH2C(CH2)NC(CH3)N]*": 4, "cyclo[C(CH2)CH2N(C(CH2)2)C(CH3)N]*": 1, "cyclo[C(CH2)CH2C(CH3)(NC(CH2)2)N]*": 1}, "formation_energy_eV": {"reaction": "8 CH4(g) + 2 NH3(g) → CH2C(CH2)NC(CH3)NC(CH2)CH2* + 13.5 H2(g)", "rev-vdW-DF2": 7.38, "r²SCAN+rVV10": 8.26, "optB88-vdW": 7.36, "RPBE": 10.96, "range": "3.60 eV, 42% of their mean size (0.90 eV without RPBE)", "signs": "agree"}, "in_rev-vdW-DF2": {"bonded": "C to 1 Ni (×6); N to 1 Ni; N to 1 Si", "bonds_to_the_slab_Å": {"C1–Ni(s)": [2.02], "C4–Ni(s)": [2.26], "C5–Ni(s)": [2.04], "N8–Ni(s)": [1.93], "N14–Si(s)": [1.85], "C15–Ni(s)": [2.14], "C16–Ni(s)": [2.03], "C19–Ni(s)": [2.02]}, "own_bonds_Å": {"C1–C4": 1.41, "C4–C5": 1.47, "C4–N8": 1.43, "N8–C9": 1.32, "C9–C10": 1.5, "C9–N14": 1.35, "N14–C15": 1.45, "C15–C16": 1.41, "C15–C19": 1.48}, "bader_charge_e": -1.19, "bader_charges_e": {"C1": -0.13, "C4": 0.27, "C5": -0.16, "N8": -1.14, "C9": 1.03, "C10": 0.02, "N14": -1.39, "C15": 0.23, "C16": -0.13, "C19": -0.15}, "work_function_eV": {"clean": 4.96, "with_it": 4.14}, "d_band_centre_of_the_bonded_atoms_when_clean_eV": -1.4, "largest_move_of_a_slab_atom_Å": 0.56, "structure_Å": "C1 0.00 0.00 2.10; H2 -0.61 0.87 2.34; H3 -0.25 -0.93 2.61; C4 1.34 0.20 1.70; C5 2.37 -0.85 1.76; H6 3.35 -0.47 2.08; H7 2.05 -1.71 2.36; N8 1.72 1.51 1.26; C9 2.57 2.31 1.88; C10 3.08 2.03 3.26; H11 4.04 1.48 3.23; H12 2.36 1.42 3.82; H13 3.26 2.97 3.80; N14 2.93 3.44 1.23; C15 3.93 4.39 1.67; C16 3.47 5.67 2.07; H17 2.41 5.81 2.25; H18 4.16 6.35 2.57; C19 5.34 3.95 1.78; H20 5.94 4.67 2.36; H21 5.44 2.94 2.18; Ni(s) -0.18 -0.23 0.09; Ni(s) 2.82 -1.93 0.08; Ni(s) 1.14 1.86 -0.54; Si(s) 2.45 3.78 -0.53; Ni(s) 3.73 5.78 0.06; Ni(s) 6.46 3.83 0.10"}, "run_times": ["a search for a fragment's poses with the learned potential PET-MAD (129 atoms): 1,128 s on 16 vCPUs (AMD EPYC).", "relaxations with a learned potential, and not DFT (129 atoms): 32 s on one shared H100.", "rev-vdW-DF2 relaxation of a slab, 3 runs (108 to 129 atoms): 70 to 251 s each on 16 vCPUs (AMD EPYC, Intel Xeon).", "rev-vdW-DF2 single point on a slab, with a search for lower electronic states, 3 runs (108 to 129 atoms): 65 to 739 s each on 16 vCPUs (AMD EPYC, Intel Xeon).", "r²SCAN+rVV10 single point on a slab, with a search for lower electronic states, 2 runs (108 to 129 atoms): 227 to 272 s each on 16 vCPUs (AMD EPYC).", "optB88-vdW single point on a slab, with a search for lower electronic states, 2 runs (108 to 129 atoms): 76 to 147 s each on 16 vCPUs (AMD EPYC).", "RPBE single point on a slab, with a search for lower electronic states, 2 runs (108 to 129 atoms): 41 to 70 s each on 16 vCPUs (AMD EPYC).", "rev-vdW-DF2 force constants of an adsorbate by finite differences in the DFT code, 4 runs (129 atoms): 872 to 1,342 s each on 16 vCPUs (AMD EPYC, Intel Xeon)."]}